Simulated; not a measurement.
{"formula": "SrZn2N2", "space_group": "P-3m1", "property": "band gap", "method": {"name": "HSE06, without phonons or spin–orbit coupling, but for the values that name the coupling", "program": "dft", "known_error": "In our tests on 150 semiconductors to which it gave 1 to 4 eV, HSE06 missed the measured gap by 0.3 eV on average, and was up to about 1 eV too narrow in ionic ones."}, "caution": "The crystal's structure or ground state is in some doubt; see the notes after the results.", "values": {"band_gap_eV": 1.66, "gap_type": "direct", "valence_top_at": "Γ", "conduction_bottom_at": "Γ", "least_direct_gap_eV": 1.66, "band_gap_with_spin_orbit_eV": 1.66}, "measured": ["Measured: band gap 1.6 eV (powder)."], "structure": {"cell": {"a": 3.528, "c": 6.224}, "sites": [["Sr", "1a", 0, 0, 0], ["Zn", "2d", "1/3", "2/3", 0.3714], ["N", "2d", "1/3", "2/3", 0.7232]], "relaxed_in": "r²SCAN", "starting_structure": "a calculated one from the Materials Project"}, "ground_state": {"method": "r²SCAN", "program": "dft", "energy_above_hull_meV_per_atom": 0, "band_gap_eV": 0.94, "magnetic_order": "none"}, "notes_on_the_results": {"notes": ["Spin–orbit coupling doesn't change the gap in r²SCAN on this structure, and so is taken not to change HSE06's.", "The remaining notes are on the crystal's structure and ground state.", "Learned potentials relaxed some other structures of this formula and put them higher, and DFT didn't calculate them, so one may still be lower."]}, "run_times": {"this_property": ["HSE06 single point with band energies (5 atoms, 243 k-points, bands at 1 k-point): 9 s on 16 vCPUs (AMD EPYC).", "r²SCAN+SOC single point with band energies (5 atoms, 243 k-points, with a search for the band edges over many further k-points): 5 s on 16 vCPUs (AMD EPYC).", "Together these used 3.7 vCPU-minutes.", "Of these, the runs added for a study of the band edges with spin–orbit coupling (methods run: r²SCAN+SOC) used 80 vCPU-seconds.", "A calculation may also rest on runs that weren't added for it."]}}